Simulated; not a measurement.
{"formula": "CoCr2Ti3(PO4)6", "space_group": "P1", "property": "effective masses", "method": {"name": "r²SCAN+U without spin–orbit coupling or phonons, as the bare bands' conductivity masses, averaged over each edge's carriers at 300 K", "program": "The DFT code and BoltzTraP2 26.3.1"}, "notes": ["A carrier's mass is the harmonic mean over directions.", "The distance to the next band is the least at one k-point, among the states within 0.1 eV of the edge.", "A density-of-states mass is that of one band with both spins which would hold as many carriers.", "The moments are held in their order, which a real crystal may have lost at 300 K. Another order, even of nearly the same energy, can halve or double a heavy mass.", "Values are capped at 50 mₑ. A heavier mass is only rough, and the interpolation's noise can make it far too light.", "These masses can depend strongly on the U, and with the same U two codes differed by a quarter in one of our tests. Real carriers in such a crystal may hop as small polarons, which are left out.", "Coordinates of k are in the reciprocal axes of the conventional cell.", "The remaining notes are on the crystal's structure and ground state.", "In our tests on oxides, the gap in r²SCAN with a U missed measured ones by 0.5 eV on average, and was about as often too wide as too narrow.", "r²SCAN+U can choose the wrong magnetic order, or give one to a crystal that really has none.", "With a U, an order of the d orbitals can distort a crystal far more than it really does."], "caution": "Some of these results are doubtful; see the notes after them.", "values": {"electron_mass_mₑ": 27, "electron_masses_by_direction_mₑ": {"at 20° from [1−11]": 14, "at 26° from [011]": 42, "at 4° from [110]": "over 50"}, "electron_density_of_states_mass_mₑ": 10, "effective_density_of_conduction_states_at_300_K_per_cm3": 7.9e+20, "conduction_bottom_at": "Γ", "distance_to_the_next_conduction_band_of_its_spin_eV": 0.05, "distance_to_the_conduction_bottom_of_the_other_spin_eV": 0.02, "hole_mass_mₑ": 13, "hole_masses_by_direction_mₑ": {"at 5° from [101]": 5.0, "at 4° from [10−1]": 44, "normal to the ac plane": "over 50"}, "hole_density_of_states_mass_mₑ": 7.9, "effective_density_of_valence_states_at_300_K_per_cm3": 5.6e+20, "valence_top_at": "zone-boundary point k = (0, 0.5, 0)", "distance_to_the_next_valence_band_of_its_spin_eV": 0.52, "distance_to_the_valence_top_of_the_other_spin_eV": 1.14}, "structure": {"cell": {"a": 8.443, "b": 8.448, "c": 8.578, "alpha": 91.7, "beta": 118.22, "gamma": 119.2}, "sites": [["Co", "1a", 0, 0, 0], ["Cr", "1a", 0.2796, 0.86, 0.1354], ["Cr", "1a", 0.2815, 0.3607, 0.6402], ["Ti", "1a", 0.5753, 0.7194, 0.286], ["Ti", "1a", 0.5804, 0.216, 0.7891], ["Ti", "1a", 0.993, 0.5057, 0.4935], ["P", "1a", 0.0803, 0.4114, 0.1771], ["P", "1a", 0.0811, 0.906, 0.3957], ["P", "1a", 0.4945, 0.813, 0.8916], ["P", "1a", 0.4981, 0.3115, 0.1043], ["P", "1a", 0.7689, 0.6048, 0.6753], ["P", "1a", 0.8038, 0.1118, 0.6053], ["O", "1a", 0.0972, 0.7533, 0.4806], ["O", "1a", 0.1101, 0.2555, 0.1523], ["O", "1a", 0.11, 0.4502, 0.3688], ["O", "1a", 0.115, 0.8999, 0.2376], ["O", "1a", 0.2551, 0.1044, 0.5557], ["O", "1a", 0.2555, 0.6092, 0.1872], ["O", "1a", 0.3009, 0.6163, 0.7283], ["O", "1a", 0.335, 0.1209, 0.1026], ["O", "1a", 0.4627, 0.8123, 0.0563], ["O", "1a", 0.468, 0.2913, 0.9119], ["O", "1a", 0.4783, 0.4776, 0.1446], ["O", "1a", 0.4824, 0.9786, 0.827], ["O", "1a", 0.5896, 0.4448, 0.6965], ["O", "1a", 0.6212, 0.9462, 0.4141], ["O", "1a", 0.6502, 0.6624, 0.5128], ["O", "1a", 0.6804, 0.1757, 0.6477], ["O", "1a", 0.7014, 0.8352, 0.9469], ["O", "1a", 0.728, 0.3704, 0.2571], ["O", "1a", 0.8555, 0.8635, 0.3279], ["O", "1a", 0.8579, 0.3655, 0.0139], ["O", "1a", 0.8637, 0.5192, 0.6151], ["O", "1a", 0.9319, 0.0641, 0.7598], ["O", "1a", 0.9557, 0.7648, 0.8602], ["O", "1a", 0.9659, 0.272, 0.5666]], "relaxed_in": "r²SCAN+U (U = 2.3 eV on Co, 1 eV on Cr and 1.4 eV on Ti)", "starting_structure": "a calculated one from the Materials Project"}, "ground_state": {"method": "r²SCAN+U", "program": "dft", "energy_above_hull_meV_per_atom": 51, "magnetic_order": "ferromagnetic", "kind_of_order_is_decided_in_this_method": false}, "notes_on_the_results": {"notes": ["Electrons, whose edge lies at Γ: 14.3 mₑ at 20° from [1−11], 41.7 at 26° from [011] and 55 at 4° from [110], with a harmonic mean of 26.7. Their density-of-states mass, that of one band with both spins which would hold as many carriers as all their valleys do, is 10.0 mₑ. At the edge's own wavevector, the next band of its spin lies 0.09 eV higher. Among the states within 0.1 eV of the edge, that vertical distance falls to about 0.05 eV. The other spin's edge lies about 0.02 eV higher.", "The valence band comes within 0.02 eV of its top at Γ too.", "Holes, whose edge lies at the zone-boundary point k = (0, 0.5, 0): 4.96 mₑ at 5° from [101], 44.4 at 4° from [10−1] and 690 normal to the ac plane, with a harmonic mean of 13.3. Their band comes within 0.02 eV of that edge at Γ, where the gap counts as direct. Their density-of-states mass, that of one band with both spins which would hold as many carriers as all their valleys do, is 7.91 mₑ. At the edge's own wavevector, the next band of its spin lies 0.56 eV lower. Among the states within 0.1 eV of the edge, that vertical distance falls to about 0.52 eV. The other spin's edge lies about 1.14 eV lower.", "The gap of these bands, 0.66 eV, is well under HSE06's, 1.86, but HSE06 can overstate the gaps of such compounds, so either may be the nearer.", "The remaining notes are on the crystal's structure and ground state.", "The crystal's relaxation began in space group R3 with 36 atoms in the primitive cell, and didn't keep that symmetry.", "The lowest calculated mixture of competing phases rests on the fitted energy of Co, with which that metal's compounds are usually off by 0.1 eV for each of its atoms, and seldom by over 0.3. Alloys and other metal-rich compounds of Co are left out in r²SCAN+U, and one of them might lower the mixture.", "The magnetic order is undecided, since the lowest states are too close to rank with confidence."], "on_the_method": {"known_error": "We have no test on magnets or on bands as narrow as its electrons' and holes', whose masses depend strongly on the functional and the U, and whose real carriers often hop as small polarons."}}, "run_times": {"this_property": ["r²SCAN+U single point with band energies, 7 runs (36 atoms, 120 k-points, spin-polarised): from 1.9 min (bands at 1 k-point) to 4.7 min (bands at 294 k-points) on 16 vCPUs (AMD EPYC), summing to 26 min.", "BoltzTraP2, band interpolation and Boltzmann transport (36 atoms, 15 bands, 325 irreducible k-points): 7 s on 4 vCPUs (Intel Xeon).", "Together these used 7.0 vCPU-hours."]}}